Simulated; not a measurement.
{"formula": "Cs2BaTa6O3Br15", "space_group": "P-31c", "property": "relaxed structure and formation energy", "method": {"name": "r²SCAN+rVV10", "program": "dft", "known_error": "On compounds with a large volume per atom in our tests, it missed measured formation enthalpies by 0.06 eV per atom and volumes by 1.7% on average. Its competing phases and elements may have used any of our builds. Put on one zero, their energies agreed within 0.13 meV per atom in nine of ten, but about one magnetic run in fifty ended in another state."}, "notes": ["A learned potential took the relaxation's first steps, and DFT finished it. No distortion of lower symmetry was looked for, except any that an order of spins or orbitals brings, so the crystal may be unstable against one.", "The values with spin–orbit coupling rest on a further run, with no atom moved and the spins started along c. All the others leave it out.", "The hull is built from a list of measured and predicted phases of these elements, in the same method. Most of those were relaxed by a learned potential and then loosely by DFT, which in a few left the potential's cell as it was.", "In our tests the cohesive energies of 22 transition metals missed by 0.4 eV per atom on average, and a compound carries its elements' errors in proportion.", "The states at the Fermi level are averaged over about 0.1 eV.", "A label such as Br1 counts that element's sites, in the structure's order.", "Its band edges weren't searched for again with spin–orbit coupling, so its gap with that may be too wide. Its two gaps alone don't show whether spin–orbit coupling has inverted the bands.", "Without a U, r²SCAN+rVV10 can turn an insulating oxide or halide with moments into a metal.", "r²SCAN+rVV10 can give a metal moments that are too large, or that the real one lacks, and can choose the wrong order."], "caution": "Some of these results are doubtful; see the notes after them.", "structure": {"cell": {"a": 9.727, "c": 17.886}, "sites": [["Cs", "4f", "1/3", "2/3", 0.5454], ["Ba", "2c", "1/3", "2/3", 0.25], ["Ta", "12i", 0.0147, 0.1846, 0.1838], ["O", "6h", 0.1713, 0.8287, 0.25], ["Br", "6h", 0.7893, 0.2107, 0.25], ["Br", "12i", 0.0159, 0.2217, 0.9155], ["Br", "12i", 0.061, 0.4511, 0.111]], "relaxed_in": "r²SCAN+rVV10", "before_relaxation": {"source": "a calculated one from the Materials Cloud three-dimensional crystals database, as copied in the data set Massive Atomic Diversity", "space_group": "P-31c", "cell": {"a": 9.696, "c": 18.052}, "sites": [["Cs", "4f", "1/3", "2/3", 0.54], ["Ba", "2c", "1/3", "2/3", 0.25], ["Ta", "12i", 0.0144, 0.1847, 0.1846], ["O", "6h", 0.1723, 0.8277, 0.25], ["Br", "6h", 0.7898, 0.2102, 0.25], ["Br", "12i", 0.0148, 0.22, 0.9134], ["Br", "12i", 0.0578, 0.4485, 0.1123]]}}, "values": {"formation_energy_eV_per_atom": -1.679, "energy_above_hull_meV_per_atom": 2, "cohesive_energy_eV_per_atom": 4.81, "band_gap_eV": 0.0, "states_at_fermi_level_per_eV_per_atom": 0.4, "unenhanced_sommerfeld_coefficient_mJ_per_K2_per_mol_of_atoms": 0.93, "density_g_per_cm3": 6.2, "volume_Å3_per_atom": 27.14, "magnetic_order": "ferromagnetic", "kind_of_order_is_decided_in_this_method": false, "net_moment_μB_per_formula_unit": 1.0, "formation_energy_with_spin_orbit_eV_per_atom": -1.677, "band_gap_with_spin_orbit_eV": 0.11, "dimensions_of_bonding": 3, "is_polar": false, "nearest_neighbours_Å": {"Ta–O": 1.93, "Ta–Br": 2.61, "Ba–O": 2.73, "Cs–Br": 3.61}, "neighbours": {"Cs": "12 Br at 3.61 to 4.20 Å [3 more Br at 4.67 Å]", "Ba": "3 O at 2.73 Å and 6 Br at 3.47 Å", "Ta": "1 O at 1.93 Å, 4 Br (2 at 2.61, 1 at 2.63 and 1 at 2.73 Å) and 4 Ta (1 at 2.81, 2 at 2.99 and 1 at 3.06 Å)", "O": "2 Ta at 1.93 Å (93° apart) and 1 Ba at 2.73 Å", "Br1": "2 Ta at 2.61 Å (72° apart) and 2 Cs at 4.20 Å", "Br2": "2 Ta at 2.61 and 2.63 Å (70° apart) and 1 Cs at 3.92 Å", "Br3": "1 Ta at 2.73 Å, 1 Ba at 3.47 Å and 2 Cs at 3.61 and 3.70 Å"}, "lowest_mixture_of_other_formulas": [{"formula": "Cs2Ta3Br9", "space_group": "C2/m", "share_of_atoms": 0.518, "formation_energy_eV_per_atom": -1.336, "structure_is_from": "Alexandria"}, {"formula": "Ta3Br7", "space_group": "Cmce", "share_of_atoms": 0.212, "formation_energy_eV_per_atom": -1.021, "structure_is_from": "the Materials Project"}, {"formula": "Ta2O5", "space_group": "C2/c", "share_of_atoms": 0.144, "formation_energy_eV_per_atom": -3.132, "structure_is_by_analogy": true}, {"formula": "BaBr2", "space_group": "Pnma", "share_of_atoms": 0.111, "formation_energy_eV_per_atom": -2.556, "structure_is_from": "the Materials Project"}, {"formula": "Ta4O5", "space_group": "P4_2/nmc", "share_of_atoms": 0.014, "formation_energy_eV_per_atom": -2.482, "structure_is_by_analogy": true}], "energy_above_that_mixture_meV_per_atom": 2}, "notes_on_the_results": {"notes": ["Through its 3 O and 6 Br, Ba shares edges with 6 Ta. Through its 1 O and 4 Br, Ta shares an edge with 1 Ba, and corners with 4 Ta (Ta–O/Br–Ta 70 to 93°). That count leaves out Cs.", "The formation energy is relative to bcc Cs, bcc Ba, bcc Ta, O₂ molecules and solid Br₂.", "Another structure of this formula, one from the Materials Project in space group C2/c, lies 4 meV per atom below the crystal, which counts as a tie, and has nearly the same volume.", "The magnetic order is undecided, since a rougher run with opposed spins, which are slight within the atomic spheres, ended near or below parallel spins and wasn't followed up.", "Any gap is under 0.05 eV. Its Fermi level lies less than 0.1 eV above a gap of about 0.4 eV, with 2 electrons between them for every 54 atoms, and less than 0.1 eV below a gap of about 1.4 eV, with 2 holes between them for every 54 atoms."]}, "run_times": {"relaxation_and_ground_state": ["The learned potential PET-MAD, first guess at the structure, which DFT may not use (54 atoms): 17 s on 4 vCPUs (Intel Xeon).", "r²SCAN+rVV10 single point, 11 runs: from 14 s (54 atoms, 32 k-points, light settings) to 3.3 min (54 atoms, 32 k-points, spin-polarised, light settings) on 16 vCPUs (AMD EPYC), summing to 13 min.", "r²SCAN+rVV10 relaxation (54 atoms, 32 k-points, spin-polarised, 6 steps): 71 s on 16 vCPUs (AMD EPYC).", "r²SCAN+rVV10 single point with band energies, 2 runs (54 atoms, 75 k-points, spin-polarised): 74 s (bands at 15 k-points) and 1.8 min (bands at 38 k-points) on 16 vCPUs (AMD EPYC).", "r²SCAN+rVV10 single point with density of states (54 atoms, 18 k-points, 144-point k-mesh for the density of states, spin-polarised): 78 s on 16 vCPUs (AMD EPYC).", "r²SCAN+rVV10+SOC single point with density of states (54 atoms, 18 k-points, 144-point k-mesh for the density of states): 25 min on 16 vCPUs (AMD EPYC).", "r²SCAN+rVV10+SOC single point with band energies (54 atoms, 18 k-points, bands at 16 k-points): 3.2 min on 16 vCPUs (AMD EPYC).", "Together these used 13 vCPU-hours."]}}